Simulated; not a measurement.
{"formula": "CdSc2S4", "space_group": "Fd-3m", "property": "an insulator's quasiparticle gap, as photoemission measures it", "method": {"name": "G₀W₀, starting from the crystal as relaxed in r²SCAN", "program": "dft", "settings": {"start": "r²SCAN"}, "as_run": ["G₀W₀ from r²SCAN, by the DFT code, on the structure that r²SCAN relaxed in the DFT code, with the screening's full dependence on frequency and without spin–orbit coupling or phonons."], "by_quantity": ["band gap, least direct gap: G₀W₀ from r²SCAN"], "in_general": "One step of many-body perturbation theory corrects a starting functional's band edges for screened exchange and correlation. Excitons, phonons and spin–orbit coupling, which usually lower absorption edges, are left out. Started from r²SCAN it averaged 0.1 eV above 24 simple solids' measured gaps, and started from HSE06 0.3, scattering by 0.2. From r²SCAN, shallow filled d levels left gaps too narrow, by 1.4 eV in CuCl and 0.5 in ZnO, probably partly because our basis is incomplete. The DFT code calculates the quasiparticle levels. Our own scripts extrapolate them in plane waves and k-points, interpolate the corrections onto the crystal's denser bands, and for heavy atoms may estimate spin–orbit coupling from its effect in r²SCAN."}, "notes": ["G₀W₀ from r²SCAN, by the DFT code, on the structure that r²SCAN relaxed in the DFT code, with the screening's full dependence on frequency and without spin–orbit coupling or phonons."], "values": {"band_gap_by_G₀W₀_from_r²SCAN_in_eV": 2.46, "least_direct_gap_by_G₀W₀_from_r²SCAN_in_eV": 2.46, "excess_of_the_least_direct_gap_over_the_band_gap_by_G₀W₀_from_r²SCAN_in_eV": 0}, "structure": {"origin_choice": 2, "cell": {"a": 10.774}, "sites": [["Cd", "8a", 0.125, 0.125, 0.125], ["Sc", "16d", 0.5, 0.5, 0.5], ["S", "32e", 0.2603, 0.2603, 0.2603]], "relaxed_in": "r²SCAN", "starting_structure": "a calculated one from the Materials Project"}, "notes_on_the_results": {"notes": ["Band gap by G₀W₀: 2.46 eV, direct, at Γ.", "In r²SCAN, G₀W₀'s two edge states lie 1.36 eV apart. With bare exact exchange in place of r²SCAN's exchange and correlation they would lie 9.0 eV apart, so screening takes back 6.5 eV. The quasiparticles' weights Z are 0.76 at the top and 0.77 at the bottom.", "Convergence: 27 k-points, with the screening and the empty bands cut off at 100 eV, give an unconverged 2.36 eV. Extrapolating the mesh, from 16 and 27 points, changes that by +0.01 eV. Extrapolating the basis, by runs with harder PAW files and cutoffs of up to 260 eV on a coarser mesh, and by a remainder that is fitted to higher cutoffs in small cells, changes it by +0.09 eV. The numerical error is about ±0.06 eV, mostly from the basis.", "Spin–orbit coupling narrows r²SCAN's gap by 0.03 eV."], "on_the_method": {"caveats": ["The numerical error is about ±0.06 eV, mostly from the basis."], "uncertainty_of_the_calculation": {"band gap": "0.06 eV"}}}, "run_times": {"this_calculation": ["G₀W₀@r²SCAN quasiparticle energies with their ground state, 5 runs (14 atoms): from 9 s (1 k-point, 776 bands, 100 eV screening cutoff) to 32 s (3×3×3 k-mesh, 776 bands, 100 eV screening cutoff) on 4 vCPUs (AMD EPYC), summing to 1.8 min.", "G₀W₀@r²SCAN quasiparticle energies with their ground state (14 atoms, 1 k-point, 3,042 bands, 260 eV screening cutoff): 35 s on 16 vCPUs (Intel Xeon).", "r²SCAN single point with band energies (14 atoms, 3×3×3 k-mesh, bands at 4 k-points): 9 s on 4 vCPUs (AMD EPYC).", "r²SCAN+SOC single point with band energies (14 atoms, 3×3×3 k-mesh, with a search for the band edges over many further k-points): 9 s on 16 vCPUs (Intel Xeon).", "Together these used 19 vCPU-minutes."]}}